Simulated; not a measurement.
{"subject": "Segregation of Si in place of Ni to the coincidence interface of NiAl(110) with O-terminated α-quartz SiO2(0001)", "series": ["Guests in place of Ni at the coincidence interface of NiAl(110) with O-terminated α-quartz SiO2(0001), in which the guest changes", "Si in place of Ni at the interfaces of NiAl (CsCl type), in which the other material or the faces that meet changes"], "method": "Plane-wave PAW r²SCAN, at a cutoff of 540 eV, with no spin–orbit coupling, zero-point energy or entropy. The periodic cell has 320 sites and one guest for every 1.74 nm² of the interface, 8.6 Å from its images. Its size is fixed, and its second interface, whose atoms are held, is 12.1 Å away across the NiAl. The learned potential PET-MAD proposed forms at the interface from 114 starts. r²SCAN relaxed 8 of those forms, mostly the likeliest to be lowest. The perfect crystal, in a cell of 128 sites, was searched likewise. Throughout, the perfect crystal included, the guest replaces one Ni atom. It may prefer another sort of site, which isn't compared here. A guest beside a vacancy wasn't tried, and a large one may lie lower there. Nor was it tried on the sites of the SiO2 or inside that, where it may lie lower. Relaxations ran to 0.015 eV/Å, looser than the program's default, on 2 k-points with a Gaussian smearing of 0.25 eV. Each energy is a single point on 14 k-points, at a smearing of 0.15 eV, with a search for lower electronic states, extrapolated to no smearing. In those the program solves a few k-points and interpolates to the rest, which isn't its default, and the search's trials take a coarser mesh. The other cells' meshes are about as dense. The other methods are such single points on r²SCAN's lowest structures, scaled to their own volume of NiAl: PBEsol (510 eV, lengths × 0.9993) and RPBE (510 eV, lengths × 1.0186). Neighbours are an element's atoms up to 1.25 times as far as its nearest. A segregation energy is a form's energy less that of the guest's lowest form in the perfect crystal, so a negative one means that the interface binds it. Whether the guest would dissolve or precipitate isn't tested.", "known_errors": "In our tests on 6 cases at interfaces, twice the area moved the lowest segregation energy by 0.04 eV on average (8% of the mean size, and at most 0.11 eV), and the change in the work of separation by 0.07 eV on average (8% of the mean size, and at most 0.18 eV). Harder searches on other potentials found a form over 0.05 eV lower, in the bulk or at the interface, in none of 20 random cases, and on the faces in 4 of 20. None of those tests had a compound wire or SiO2. ", "lab_check": "Too few measurements could be compared to pass or fail our segregation energies at interfaces. Against the only one, a loosely measured enthalpy at Al's interface with Al₂O₃, r²SCAN bound the guest too weakly, by 57% of the measured size.", "clean_interface": {"method": "r²SCAN", "surface_cells_of_wire_and_partner": [15, 8], "angle_between_their_shortest_lattice_vectors_deg": 30.0, "wire_strain_percent": 0, "partner_principal_strains_percent": [2.9, 0.8], "wire_thickness_A": 12.1, "partner_thickness_A": 10.9, "wire_atoms_in_a_full_layer": 30, "wire_atoms_added_at_the_interface": 4, "wires_outer_layers": [{"atoms": 5, "spacing_from_the_partners_first_layer_A": 0.46}, {"atoms": 29, "spacing_from_the_partners_first_layer_A": 2.39}], "pairs_across_the_interface": {"Al-O": {"shortest_A": 1.72, "within_2.24_A": {"pairs_per_nm2": 14.4, "mean_A": 1.88}}, "Al-Si": {"shortest_A": 2.82}, "Ni-O": {"shortest_A": 2.18, "within_2.28_A": {"pairs_per_nm2": 1.1, "mean_A": 2.21}}, "Ni-Si": {"shortest_A": 3.21}}, "work_of_separation_J_m2": 5.68, "parted_face": "The faces keep the interface's own arrangement or number of atoms, so they aren't both perfect.", "work_of_adhesion_against_a_perfect_face_J_m2": 5.0, "work_of_parting_one_layer_within_the_wire_J_m2": 3.37, "bonds_that_the_partners_bare_face_formed_A": {"O-O": [1.44, 1.61, 1.61, 1.61, 1.61, 1.62, 1.62]}, "partner": "Every layer of it has distorted, by 0.31 to 1.19 Å.", "found_by": "learned potentials' searches over translations and the number of the wire's formula units, with the lowest forms relaxed in r²SCAN. The orientation and termination were chosen, and the interface was kept sharp.", "antisites": "The clean interface already has Ni on sites of the crystal's Al (1.3 to 1.6 Å from the plane). Sites here are named by their atoms in the clean cell. So a guest or vacancy in such an atom's place is really on the other sublattice, and its binding includes that antisite's removal, while the other element in its place restores the crystal's order."}, "in_the_perfect_crystal": [{"form": "in place of Ni", "r²SCAN": {"site_without_the_guest": {"neighbours": "8 Al at a mean 2.48 Å and 6 Ni at a mean 2.86 Å", "Voronoi_volume_A3": 11.7}, "guest_to_neighbours_A": {"Al": [2.57, 2.57, 2.57, 2.57, 2.57, 2.57, 2.57, 2.58], "Ni": [2.82, 2.82, 2.82, 2.83, 2.83, 2.83]}, "guest_Voronoi_volume_A3": 12.6, "largest_move_of_the_host_A": 0.1, "guest_Bader_charge_e": -1.78}}], "at_the_interface": [{"form": "in place of Ni, 1.6 Å from the plane", "such_places_per_nm2": 0.57, "r²SCAN": {"site_without_the_guest": {"neighbours": "5 Ni at a mean 2.43 Å and 5 Al at a mean 2.67 Å", "Voronoi_volume_A3": 14.8}, "guest_to_neighbours_A": {"Ni": [2.32, 2.33, 2.35, 2.36, 2.37], "Al": [2.65, 2.82, 2.84, 2.84, 2.95]}, "guest_Voronoi_volume_A3": 15.2, "largest_move_of_the_host_A": 0.49, "guest_Bader_charge_e": -0.18, "segregation_energy_eV": -3.4}}, {"form": "in place of Ni, 1.4 Å from the plane", "such_places_per_nm2": 0.57, "r²SCAN": {"site_without_the_guest": {"neighbours": "4 Al at a mean 2.64 Å and 6 Ni at a mean 2.47 Å", "Voronoi_volume_A3": 12.4}, "guest_to_neighbours_A": {"Ni": [2.35, 2.36, 2.37, 2.37, 2.43, 2.45], "Al": [2.41, 2.76, 2.84, 2.92, 2.94]}, "guest_Voronoi_volume_A3": 12.2, "largest_move_of_the_host_A": 0.14, "guest_Bader_charge_e": -0.6, "segregation_energy_eV": -3.19}}, {"form": "in place of Ni, 1.3 Å from the plane", "such_places_per_nm2": 0.57, "r²SCAN": {"site_without_the_guest": {"neighbours": "6 Al at a mean 2.73 Å and 6 Ni at a mean 2.52 Å", "Voronoi_volume_A3": 13.0}, "guest_to_neighbours_A": {"Ni": [2.33, 2.34, 2.35, 2.37, 2.39, 2.47], "Al": [2.72, 2.82, 2.84, 2.9, 2.92, 3.2]}, "guest_Voronoi_volume_A3": 13.3, "largest_move_of_the_host_A": 0.48, "guest_Bader_charge_e": -0.16, "segregation_energy_eV": -2.83}}, {"form": "in place of Ni, 1.6 Å from the plane", "such_places_per_nm2": 0.57, "r²SCAN": {"site_without_the_guest": {"neighbours": "5 Al at a mean 2.44 Å, 4 Ni at a mean 2.68 Å and 2 O at a mean 2.97 Å", "Voronoi_volume_A3": 14.7}, "guest_to_neighbours_A": {"Ni": [2.3, 2.51, 2.55], "Al": [2.5, 2.55, 2.56, 2.66, 2.73], "O": [2.99, 3.05, 3.65]}, "guest_Voronoi_volume_A3": 15.7, "largest_move_of_the_host_A": 0.4, "guest_Bader_charge_e": -1.03, "segregation_energy_eV": -2.18}}, {"form": "off its site, 1.9 Å from the plane, with one Ni site left empty 1.8 Å away", "such_places_per_nm2": 0.57, "r²SCAN": {"site_without_the_guest": {"neighbours": "8 Al at a mean 2.54 Å and 6 Ni at a mean 2.84 Å", "Voronoi_volume_A3": 12.2}, "guest_off_that_site_A": 1.83, "guest_to_neighbours_A": {"Ni": [2.31, 2.32, 2.35, 2.36, 2.49], "Al": [2.6, 2.61, 2.62, 2.97]}, "guest_Voronoi_volume_A3": 13.7, "largest_move_of_the_host_A": 1.96, "guest_Bader_charge_e": -0.3, "segregation_energy_eV": -1.97}}, {"form": "in place of Ni, 0.8 Å from the plane", "such_places_per_nm2": 0.57, "r²SCAN": {"site_without_the_guest": {"neighbours": "1 O at a mean 2.18 Å, 6 Al at a mean 2.56 Å and 5 Ni at a mean 2.78 Å", "Voronoi_volume_A3": 12.1}, "guest_off_that_site_A": 0.61, "guest_to_neighbours_A": {"O": [1.79], "Ni": [2.23, 2.6]}, "guest_Voronoi_volume_A3": 12.9, "largest_move_of_the_host_A": 0.61, "guest_Bader_charge_e": -0.02, "segregation_energy_eV": -1.94}}, {"form": "in place of Ni, 1.4 Å from the plane (the roomiest site)", "such_places_per_nm2": 0.57, "r²SCAN": {"site_without_the_guest": {"neighbours": "6 Al at a mean 2.50 Å and 4 Ni at a mean 2.80 Å", "Voronoi_volume_A3": 15.5}, "guest_to_neighbours_A": {"Ni": [2.4, 2.41, 2.67], "Al": [2.51, 2.61, 2.64, 2.66, 2.71, 2.93]}, "guest_Voronoi_volume_A3": 16.5, "largest_move_of_the_host_A": 0.52, "guest_Bader_charge_e": -1.23, "segregation_energy_eV": -1.86}}, {"form": "in place of Ni, 2.5 Å from the plane (the tightest site)", "such_places_per_nm2": 0.57, "r²SCAN": {"site_without_the_guest": {"neighbours": "7 Ni at a mean 2.79 Å and 7 Al at a mean 2.46 Å", "Voronoi_volume_A3": 11.4}, "guest_off_that_site_A": 0.99, "guest_to_neighbours_A": {"Ni": [2.21, 2.22, 2.25, 2.4], "Al": [2.5, 2.52, 2.54, 2.74, 2.83, 2.93]}, "guest_Voronoi_volume_A3": 12.0, "largest_move_of_the_host_A": 1.03, "guest_Bader_charge_e": -0.38, "segregation_energy_eV": -1.46}}], "lowest_form": {"segregation_energy_eV": {"r²SCAN": -3.4, "PBEsol": -3.12, "RPBE": -3.01}, "agreement": "The methods agree on the sign. In r²SCAN, PBEsol and RPBE the interface binds the guest. They span 0.39 eV, or 11% of the largest."}, "cohesion": {"method": "The cell is parted between its two materials by 13 Å of vacuum, with a dipole correction, and relaxed. The change in the work of separation is the guest's energy on the faces less that in its lowest form at the interface (Rice and Wang's measure), so a positive one strengthens it and a negative one embrittles it. This is ideal brittle parting, with no plasticity, and it matters only as far as the guest gathers there. r²SCAN relaxed 2 of the potential's forms on the faces. The two materials stay joined at the cell's second interface.", "lab_check": "This sort missed its lab check, of the sign of a guest's effect on adhesion. With the guest in the lowest form that counted on either face, r²SCAN (in some cases r²SCAN+rVV10) had the right sign in 12 of 13 cases where it lowers a measured adhesion, and in 6 of 11 where it raises one (3 of 11 before we found values on oxides' faces unsound, and stopped counting them). With the guest kept on the wire's face those were 9 of 13 and 9 of 11. Most of the measurements are loose, and a bare face can be far more reactive than a real one.", "doubts": ["The bare oxygen-rich face is far more reactive than a real one, and the lowest way of pairing its oxygens wasn't searched for.", "Some of these results are doubtful; see the notes after them."], "with_the_guest_on_the_face_of_the_wire": {"form": "in place of Ni, 2.0 Å beneath the outermost plane of the face of NiAl, though open to the vacuum", "r²SCAN": {"site_without_the_guest": {"neighbours": "5 Ni at a mean 2.51 Å and 5 Al at a mean 2.72 Å"}, "guest_to_neighbours_A": {"Ni": [2.3, 2.32, 2.39, 2.4, 2.46], "Al": [2.68, 2.82, 2.93, 2.97, 3.33]}, "largest_move_of_the_host_A": 0.64, "guest_Bader_charge_e": -0.02, "change_in_work_function_eV": 0.02, "segregation_energy_eV": -3.46}, "change_in_work_of_separation_eV_per_guest": {"r²SCAN": -0.06, "PBEsol": -0.14, "RPBE": 0.04}, "at_this_coverage": {"r²SCAN": {"J_m2": -0.01, "percent_of_the_clean_work": -0.1}}, "agreement": "In r²SCAN and PBEsol it lowers the work of this parting, which may not be the easiest. In RPBE the value is within 0.05 eV of zero. They span 0.18 eV, or 129% of the largest."}, "with_the_guest_on_the_face_of_the_other_material": "No value is given. That parting may be the easier one.", "notes_on_the_results": {"doubts": ["In r²SCAN, PBEsol and RPBE, on the faces, the cell without the guest is magnetic, and the guest can change its moments.", "The clean NiAl parts more easily within itself, so this isn't where the joint would break, and its own atoms may also gain by staying on the other face.", "So its faces are metastable, and the value of a guest that disturbs them is unsure by up to about 1.0 eV."]}}, "structure": {"about": "The lowest form at the interface, relaxed in r²SCAN, in Å, from the guest outwards. The interface is normal to z.", "cell": [[8.591, 0.0, 0.0], [0.0, 20.248, 0.0], [-0.206, -1.118, 22.998]], "atoms": "Si 0.00 0.00 0.00; Ni 1.29 -1.92 0.10; Ni 1.44 0.00 -1.83; Ni -1.43 1.87 -0.08; Ni -1.53 -0.02 -1.80; Ni 1.29 1.99 -0.09; Al -0.11 -2.03 -1.71; Al -0.06 2.01 -1.98; Al 2.81 0.11 0.40; Al -0.04 2.10 1.91; Al -2.90 0.07 0.53; O 2.63 -0.44 2.07; O -1.53 1.48 2.63; O 1.12 1.59 3.08; O -2.96 -1.23 1.80; Al -0.05 -0.03 -3.85; Al 2.85 -2.04 -1.69; Al -2.86 -2.06 -1.68; Al 2.86 1.99 -1.88; Si 2.10 0.37 3.34; Ni -0.15 3.97 0.30; O -1.00 -1.51 3.62; Al -2.96 2.01 -1.89; Al -0.06 -4.01 0.69; O -1.55 -3.44 1.76; Si -2.17 -2.28 2.78; Ni 1.39 -2.03 -3.71; Ni 1.32 -4.01 -1.53; Ni -1.48 -2.04 -3.74; Ni 4.31 -0.07 -1.59; Ni 1.43 1.96 -3.91; Ni 1.38 4.02 -1.77; Ni -1.45 -4.10 -1.61; Ni -1.52 2.01 -3.89; Ni -1.48 4.01 -1.87; O 1.47 -0.67 4.41; Ni 4.22 2.07 0.12; Al 2.87 -0.04 -3.82; Ni -4.29 -2.12 0.22; Al -2.93 -0.03 -3.82; Al 2.60 4.05 0.47; Al -2.76 3.98 0.28; Al 2.81 -4.03 0.44; Si -2.12 2.53 3.68; Si 0.00 -1.23 4.88; Al -2.84 -4.17 0.47; O 1.56 -4.50 1.80; Al 3.89 2.61 2.37; O 3.49 1.34 3.80; O -0.86 3.55 3.97; O 2.76 4.02 2.41; Al -0.03 -4.06 -3.65; Al -0.03 4.02 -3.84; O -3.34 3.38 3.12; O -3.16 -3.08 3.83; Al -0.49 5.46 2.12; O -2.69 1.73 4.99; O -0.59 -0.13 5.91; Ni 4.27 -2.08 -3.72; Ni 1.39 -0.05 -5.87; Ni -1.46 -0.03 -5.89; Ni 4.21 4.04 -1.71; Ni 4.30 -4.05 -1.62; Al 2.81 -4.06 -3.63; Ni 4.24 2.00 -3.96; Al -0.04 -2.05 -5.83; Al -2.87 -4.07 -3.66; Al 2.80 4.01 -3.79; O 0.15 -2.64 5.65; O 2.90 -3.86 3.95; Ni 1.30 6.10 0.19; Al -0.04 1.98 -5.92; Ni -1.50 6.07 0.06; Al -0.03 6.01 -1.78; Al -2.94 4.03 -3.81; Ni -1.40 -6.13 0.15; Ni 1.36 -6.17 0.22; Al -0.01 -6.09 -1.71; Si 2.06 -5.09 3.29; Si 0.09 3.81 5.27; Si 2.18 5.09 3.53; O 1.56 4.24 4.78; O 0.11 2.46 6.12; O 1.02 5.94 2.84; Al 2.81 -2.05 -5.77; Al -2.86 -2.06 -5.80; O 0.71 -5.42 4.09; Al 2.79 1.96 -5.96; Al 2.80 6.04 -1.68; Al -2.90 1.97 -5.94; Al 2.80 -6.09 -1.68; Si -4.26 1.48 5.25; Al -2.93 6.04 -1.81; Al -2.89 -6.11 -1.68; Si -0.29 1.11 6.91; Ni 1.35 -4.06 -5.67; O -1.63 6.13 3.24; Ni -1.41 -4.09 -5.67; O 4.04 0.06 5.89; Ni 1.39 4.00 -5.83; Ni -1.48 4.00 -5.83; Ni 1.41 6.05 -3.74; Ni -1.44 -6.11 -3.66; Ni 1.39 -6.10 -3.70; Ni 4.27 -0.06 -5.92; Ni -1.47 6.08 -3.78; Ni -4.26 6.05 0.15; Ni 4.23 -6.08 0.18; Si -4.33 -3.65 4.81; O 4.00 -2.56 5.98; O 3.73 2.70 6.11; Si -0.34 -3.70 6.77; O 2.97 -6.39 3.20; Al -0.02 -0.05 -7.90; O -0.61 5.00 6.10; O 1.03 0.84 7.80; O -1.67 -6.56 4.11; Si -0.37 -6.17 5.00; O -0.78 -5.11 6.13; O 3.33 6.09 4.08; Si 4.05 -1.22 6.86; Al -0.10 8.07 0.17; O -1.62 1.33 7.81; Al 0.01 -8.12 0.35; Ni 4.29 -4.09 -5.64; Ni 4.20 4.01 -5.81; Ni 4.19 6.04 -3.73; Ni 4.26 -6.08 -3.66; O 2.73 -1.16 7.78; Ni 1.35 -2.07 -7.96; O -1.67 -3.19 7.52; Al -0.04 6.04 -5.79; Al -0.01 -6.11 -5.72; Ni 1.48 8.08 -1.64; Ni -1.54 8.07 -1.76; Ni -1.42 1.98 -8.04; Al 2.84 -0.07 -7.91; Ni 1.36 -8.11 -1.75; O -3.18 -1.10 7.72; Ni -1.38 -2.08 -8.05; Ni -1.47 -8.13 -1.72; Al -2.90 -0.06 -7.94; Ni 1.30 2.00 -8.11; O -4.04 -5.07 5.56; Al 2.90 8.04 0.72; Al -2.83 8.13 0.60; Ni 2.83 -8.15 0.18; Al -2.94 -8.11 0.54; Si -2.06 7.59 3.63; O 0.87 -3.89 7.80; O -3.81 5.16 5.99; Al 2.80 -6.10 -5.66; Al -0.07 4.05 -7.83; Al -2.86 -6.11 -5.68; Al -0.03 -4.10 -7.81; Al 3.45 -7.79 2.33; Al 2.80 6.04 -5.81; Al -2.94 6.03 -5.76; O -3.32 -7.86 2.41; Al -0.01 8.07 -3.72; Si 2.10 0.03 8.68; Al -0.05 -8.14 -3.75; Al 2.80 -4.09 -7.56; Si -2.26 -8.00 3.66; Si -2.22 -2.09 8.56; Si -4.33 3.98 6.95; Al -2.81 -4.12 -7.63; Ni 4.27 -2.10 -7.78; O -3.05 3.55 7.83; O -2.43 8.56 2.38; Al -2.95 4.00 -7.76; Al 2.79 4.01 -7.84; Ni 4.25 1.96 -7.98; Ni 4.24 8.09 -1.59; Al 2.82 8.09 -3.68; Ni 4.30 -8.10 -1.75; Si -2.18 2.54 8.73; Al 2.82 -8.11 -3.72; Al -2.96 8.07 -3.72; Al -2.88 -8.13 -3.72; O -0.95 -1.40 9.27; O 0.22 -7.51 5.70; Si -0.39 6.24 7.09; Si -4.33 6.52 5.31; O -3.14 7.52 4.82; O 3.16 8.61 2.43; O 3.02 4.49 7.82; O -0.78 8.60 4.06; O -1.10 -8.98 3.27; O 0.15 7.52 6.26; O 3.35 0.91 9.20; O 2.89 -5.56 7.61; O -0.86 3.26 9.28; Ni -1.45 -0.18 -9.80; Ni -1.35 -6.10 -7.69; Ni 1.50 -0.04 -9.80; Si 4.06 -6.16 6.67; Ni -1.48 8.06 -5.72; Ni -1.51 6.05 -7.82; Si 1.98 -4.69 8.63; Ni 1.42 8.07 -5.78; Ni 1.41 -6.15 -7.82; Ni 1.35 6.09 -7.88; O 0.72 5.84 8.17; Ni 1.37 -8.15 -5.77; Ni -1.47 -8.15 -5.80; O 1.36 -0.48 10.01; Al -0.81 9.81 2.40; Ni 1.32 10.06 0.26; Ni -1.41 -10.09 0.08; O 3.46 -7.51 5.96; Al 0.01 10.09 -1.78; Si 0.24 8.83 5.34; O 1.72 9.02 4.72; O -1.80 6.62 7.78; O -3.09 -8.65 4.88; O 3.49 7.41 6.43; Si 2.27 9.61 3.30; O 2.88 -3.55 9.37; O 3.14 -9.21 3.81; Si 2.00 5.16 8.87; Al -0.06 2.22 -10.27; O -3.24 -6.56 7.55; Al 2.91 -2.22 -9.88; Al -2.98 -2.14 -9.89; O -3.15 -2.71 9.70; O 0.99 -10.23 2.42; Ni 1.65 -4.22 -9.55; Al -2.86 1.99 -9.98; Ni 4.21 -6.09 -7.57; Al 0.01 -2.37 -10.32; Al 2.79 2.08 -10.00; Ni -1.66 4.10 -9.64; Si -0.02 -1.11 10.56; O -3.11 2.11 9.97; Al -2.92 10.10 -1.74; Al 2.80 10.15 -1.66; Ni 1.33 4.25 -9.69; Ni 4.24 6.00 -7.83; Ni 4.20 8.06 -5.71; Ni -1.70 -4.22 -9.74; Ni 4.21 0.06 -9.90; O 1.52 4.03 9.91; Ni 4.31 -8.12 -5.71; Ni -1.47 10.07 -3.73; Ni 1.42 10.10 -3.74; Ni 4.28 10.11 0.15; Si -0.01 -8.66 6.82; Si 3.97 -8.89 5.28; Ni 4.27 -4.19 -9.35; Si 0.08 3.62 10.54; Al -0.07 8.10 -7.68; O -1.26 -6.21 9.32; Al -0.07 -8.16 -7.80; O 1.26 -5.61 9.74; Ni 4.28 4.07 -9.68; O -1.30 -8.32 7.72; Si -2.21 -7.27 8.56; Al -2.96 8.04 -7.63; Si -4.38 1.27 10.53; Al 2.89 -8.11 -7.61; O -0.64 0.99 -11.43; O 0.69 -1.21 -11.50; Ni 4.23 10.13 -3.70; Al -2.88 -8.07 -7.82; Al -0.04 10.08 -5.77; Al 2.88 8.10 -7.85; Al -0.09 -6.27 -9.86; Si -4.35 -3.62 10.23; Ni -2.91 -6.27 -9.44; Al -0.22 6.21 -9.96; O 1.32 -8.76 7.73; O -0.24 -10.11 6.14; O 2.72 6.38 9.65; Si -2.46 7.60 8.87; Al 2.83 10.09 -5.74; Al -2.91 10.09 -5.72; O 0.54 3.48 -11.45; Al 2.84 6.16 -9.87; Si 3.76 8.79 7.22; O -3.73 0.11 11.47; Si -0.15 -5.96 10.50; Al -3.03 6.23 -9.91; O -3.87 -5.13 10.25; Al 3.06 -6.24 -9.94; O 4.18 -1.88 -11.24; O 3.45 3.13 -11.38; O -0.60 4.84 11.31; O -3.49 8.64 8.14; O 2.41 9.06 8.08; O -0.65 -4.75 11.47; O -3.30 6.76 9.97; O 3.91 -10.17 6.24; Ni 1.23 8.03 -9.59; Ni 1.60 -8.18 -9.49; Ni -1.57 8.21 -9.50; O -1.22 8.32 9.63; Ni 1.48 10.09 -7.81; Al -3.51 -4.97 -11.34; Ni -1.58 10.11 -7.81; O -3.02 -8.13 9.67; Si 3.87 6.67 10.73; Si 1.88 -9.83 8.81; Ni 4.09 -8.42 -9.58; Ni 4.28 10.14 -7.70; O 0.01 -7.28 11.41; Ni -3.94 8.70 -9.62; O 4.14 6.52 -11.21; O 3.17 -9.24 9.55; Si -0.24 9.07 10.65; O 3.68 -7.43 11.32; Al 0.00 10.16 -9.70; O 0.67 -10.16 9.82; Si -4.27 -8.71 10.52; Al 2.62 10.00 -10.33; O -0.98 -9.40 -11.16; O 1.00 9.40 -11.31; O -3.54 -8.69 -11.43; Al -2.58 10.55 -10.28; O 3.73 9.13 -11.46"}, "run_times": ["relaxations with the learned potential PET-MAD, which propose the guest's sites, 3 runs (128 to 320 atoms): 67 to 3,862 s each on 16 vCPUs (AMD EPYC, Intel Xeon).", "r²SCAN relaxation, 2 runs (128 atoms): 140 to 165 s each on 8 vCPUs (AMD EPYC).", "r²SCAN single point, with a search for lower electronic states, in the DFT code (128 atoms): 41 s on one H100.", "r²SCAN single point, with a search for lower electronic states, in the DFT code (128 atoms): 262 s on 16 vCPUs (AMD EPYC).", "PBEsol stresses of the perfect crystal, for its lattice, in the DFT code (2 atoms): 5 s on 16 vCPUs (AMD EPYC).", "PBEsol single point, with a search for lower electronic states, in the DFT code, 6 runs (128 to 320 atoms): 19 to 124 s each on one H200.", "RPBE stresses of the perfect crystal, for its lattice, in the DFT code (2 atoms): 7 s on 16 vCPUs (AMD EPYC).", "RPBE single point, with a search for lower electronic states, in the DFT code (128 atoms): 104 s on 16 vCPUs (AMD EPYC).", "RPBE single point, with a search for lower electronic states, in the DFT code (128 atoms): 23 s on one H100.", "r²SCAN relaxation, 11 runs (320 atoms): 15 to 86 s each on one H200.", "r²SCAN relaxation, 8 runs (320 atoms): 243 to 428 s each on 16 vCPUs (AMD EPYC, Intel Xeon).", "r²SCAN single point, with a search for lower electronic states, in the DFT code, 11 runs (320 atoms): 87 to 604 s each on one H200.", "RPBE single point, with a search for lower electronic states, in the DFT code, 4 runs (320 atoms): 39 to 150 s each on one H200."]}